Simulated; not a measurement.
{"formula": "SrYb2O4", "space_group": "Pnma", "property": "orbital make-up of the electronic states", "method": {"name": "r²SCAN, with Löwdin's projections of the states", "program": "our DFT code", "known_error": "In our tests on 61 crystals, our DFT code and VASP agreed within 0.05 eV on a centre and 1 point on a share nine times in ten, but another choice of orbitals often changes a share by 10 to 60% of itself, and typically moves a centre by 0.1 eV, or by 0.3 for an early metal's d and 0.7 for a metal's p."}, "notes": ["Our DFT code projects the states on free atoms' orbitals, made orthogonal by Löwdin's method, and our own script averages over energy, so counts and shares are approximate.", "A shell's centre is the mean energy of the middle 80% of its filled states, over all its element's atoms, and its marks are the means around their 10% and 90% points. Its count includes its share of the bonds, so a formally empty shell has one too.", "What a shell has below the lowest energy that is counted, as in the 2s bands of N, O and F, is left out, so its count can be short.", "Energies are from the valence-band top, and states are counted down to −12 eV. A shell may have gaps between its marks, so its centre is a mean and needn't be a level. Weight in a distant band can pull a mark far out, and the centre too.", "The shares of the highest filled and the lowest empty state are means over any states that are degenerate with them. Those within 0.3 eV can differ, since a flatter band nearby can outweigh that state.", "The rest of the states lies in shells that aren't named, such as most elements' outer s, or in no orbital, as between the atoms. Most metals' empty p shells aren't projected on, so their neighbours' counts and shares take in part of that weight.", "The empty d shell of Sr is projected on for the shares, and not for the counts.", "The d shells of Sr and Yb are wide enough to take in part of the neighbours' states, so their weight in the filled states can be too high.", "These states are calculated without spin–orbit coupling, which would split Yb 4f, and could mix or swap the make-up of the band edges.", "The remaining notes are on the crystal's structure and ground state.", "r²SCAN binds trivalent Yb too weakly, by about 0.6 eV for each Yb atom beyond its usual error, and divalent YbCl₂ by 0.4, in our tests against measurement. It also puts Yb's filled 4f levels too high, which narrows the gap of a compound of divalent Yb or closes it.", "The ground state's band edges weren't searched for again with spin–orbit coupling, so its gap with that may be too wide. The ground state's two gaps alone don't show whether spin–orbit coupling has inverted the bands.", "Beside the open 4f shell of trivalent Ce, Eu or Yb, the gap in r²SCAN usually opens at the 4f levels, and was 4 to 8 times too narrow in our tests on five oxides.", "With spin–orbit coupling a gap in r²SCAN is usually too narrow, unless the bands are inverted, so it needn't be nearer the real one than the gap without.", "r²SCAN can choose the wrong magnetic order, or give one to a crystal that really has none."], "caution": "The crystal's structure or ground state is in some doubt; see the notes after the results.", "structure": {"cell": {"a": 9.946, "b": 3.354, "c": 11.777}, "sites": [["Sr", "4c", 0.2464, 0.25, 0.1509], ["Yb", "4c", 0.074, 0.25, 0.3877], ["Yb", "4c", 0.079, 0.25, 0.8912], ["O", "4c", 0.0751, 0.25, 0.5757], ["O", "4c", 0.2909, 0.25, 0.8269], ["O", "4c", 0.3771, 0.25, 0.5196], ["O", "4c", 0.4802, 0.25, 0.2834]], "relaxed_in": "r²SCAN", "starting_structure": "a measured one from the Crystallography Open Database"}, "values": {"filled_shells": {"Yb 5d": {"electrons_per_atom": 1.2, "centre_eV": -3.11, "lower_mark_eV": -4.0, "upper_mark_eV": -1.8}, "Yb 4f": {"electrons_per_atom": 13.1, "centre_eV": -1.59, "lower_mark_eV": -2.8, "upper_mark_eV": -0.6}, "O 2p": {"electrons_per_atom": 5.0, "centre_eV": -2.51, "lower_mark_eV": -3.7, "upper_mark_eV": -1.1}}, "shares_within_0.3_eV_of_the_valence_band_top_percent": {"Yb 4f": 68, "O 2p": 29, "Yb 5d": 1, "the rest": 1}, "shares_within_0.3_eV_of_the_conduction_band_bottom_percent": {"Yb 4f": 91, "O 2p": 7, "Sr 4d": 1, "the rest": 1}, "shares_of_the_highest_filled_state_percent": {"Yb 4f": 60, "O 2p": 38, "the rest": 1}, "shares_of_the_lowest_empty_state_percent": {"Yb 4f": 95, "O 2p": 4, "Sr 4d": 1, "Yb 5d": 1}, "other_spins_edge_below_the_valence_band_top_eV": 0.51, "other_spins_edge_above_the_conduction_band_bottom_eV": 3.04, "top_and_bottom_have_opposite_spins": false}, "ground_state": {"method": "r²SCAN", "program": "our DFT code", "energy_above_hull_meV_per_atom": 0, "magnetic_order": "ferromagnetic", "kind_of_order_is_decided_in_this_method": false}, "notes_on_the_results": {"notes": ["The remaining notes are on the crystal's structure and ground state.", "The magnetic order is undecided, since the lowest states are too close to rank with confidence."]}, "run_times": {"this_property": ["Our DFT code, r²SCAN single point with density of states, 2 runs (28 atoms, 81 k-points, 510-point k-mesh for the density of states, spin-polarised): 4.6 to 5.2 min each on 16 vCPUs (AMD EPYC).", "Of these, the runs added for the analysis of the shells (methods run: r²SCAN) used 74 vCPU-minutes.", "Of these, the runs added for the analysis of the band edges (methods run: r²SCAN) used 83 vCPU-minutes.", "A calculation may also rest on runs that weren't added for it."]}}